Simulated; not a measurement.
{"formula": "V6Rh5Pt", "space_group": "Immm", "property": "plasma frequency and Fermi velocity", "method": {"name": "r²SCAN", "program": "The DFT code and BoltzTraP2 26.3.1", "known_error": "In our tests on 28 metals, its plasma frequencies missed the measured ones by 13% in the median and were mostly too high, most of all in the magnets Fe and FeSn, at 1.7 and 2.6 times the measured."}, "notes": ["The sums over the Fermi surface are at 300 K, without spin–orbit coupling. The plasma frequency is Drude's, unscreened. All electrons are taken to have one mean free path λ, which isn't calculated. Correlations that make electrons heavier are left out.", "These are the figures of the magnetic order that is given, and can change much with that order.", "The remaining notes are on the crystal's structure and ground state.", "r²SCAN can give a metal moments that are too large, or that the real one lacks, and can choose the wrong order."], "caution": "Some of these results are doubtful; see the notes after them.", "structure": {"cell": {"a": 3.854, "b": 7.316, "c": 11.624}, "sites": [["V", "4g", 0, 0.2442, 0], ["V", "8l", 0, 0.2525, 0.3308], ["Rh", "2b", 0, 0.5, 0.5], ["Rh", "4i", 0, 0, 0.1673], ["Rh", "4j", 0.5, 0, 0.3338], ["Pt", "2c", 0.5, 0.5, 0]], "relaxed_in": "r²SCAN", "starting_structure": "a calculated one from the Alexandria database"}, "values": {"plasma_frequency_eV": 3.85, "rms_fermi_velocity_1e5_m_per_s": 3.15, "resistivity_times_mean_free_path_1e-16_ohm_m2": 12.1, "lowest_plasma_frequency_eV": 3.7, "highest_plasma_frequency_eV": 4.1, "resistivity_times_mean_free_path_along_best_axis_1e-16_ohm_m2": 11.5, "resistivity_times_mean_free_path_along_worst_axis_1e-16_ohm_m2": 13.6}, "ground_state": {"method": "r²SCAN", "program": "dft", "energy_above_hull_meV_per_atom": 25, "magnetic_order": "antiferromagnetic", "kind_of_order_is_decided_in_this_method": false}, "notes_on_the_results": {"notes": ["The plasma frequency is 4.10 eV along a, 3.73 along b and 3.70 along c, with a root mean square of 3.85. On their own k-mesh, these sums have 0.78 states per eV and atom at the Fermi level.", "The resistivity times λ is 11.5 × 10⁻¹⁶ Ω m² along a, 11.6 along b and 13.6 along c, with a harmonic mean of 12.1.", "A check of the slopes at some points suggests that the interpolation makes the plasma frequency about 6% too low.", "The remaining notes are on the crystal's structure and ground state.", "The magnetic order is undecided, since the lowest states are too close to rank with confidence."]}, "run_times": {"this_property": ["r²SCAN single point with band energies, 69 runs (24 atoms, 320 k-points, spin-polarised): from 99 s (bands at 72 k-points) to 3.6 min (bands at 268 k-points) on 16 vCPUs, summing to 3.3 h.", "BoltzTraP2, band interpolation and Boltzmann transport, 4 runs (24 atoms, 32 bands): from 5 s (179 irreducible k-points) to 12 s (1,288 irreducible k-points) on 4 vCPUs, summing to 30 s.", "BoltzTraP2, band interpolation and Boltzmann transport, 2 runs (24 atoms, 32 bands): 2.2 min (3,524 irreducible k-points) and 5.2 min (9,667 irreducible k-points) on 32 vCPUs (AMD EPYC).", "Together these used 56 vCPU-hours."]}}